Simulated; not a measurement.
{"material": "amorphous Si₄₁Ca₂₅B₁₉Al₁₅ oxide", "nominal_atomic_percent": {"Al": 5.81, "B": 7.36, "Ca": 9.69, "O": 61.24, "Si": 15.89}, "how_its_cells_were_made": "The learned potential PET-MAD-S 1.6 cooled 6 melts of about 101 atoms (starting temperature 3900 to 4400 K) at 110 to 120 K/ps, with its pressure corrected to DFT's, to 45% of their starting temperature, and then to 300 K in a few ps. VASP, in r²SCAN+rVV10 without spin, then relaxed each glass's atoms and volume at 0 K. Springs kept the hot anions from pairing. So fast a quench leaves more disorder than a real glass has, and the composition may really crystallise or unmix.", "cell": "Number 6 of 6. One cell's values scatter about the glass's.", "atoms_in_the_cell": {"Al": 6, "B": 8, "Ca": 10, "O": 63, "Si": 16}, "structure": {"method": "A learned potential's quench, last relaxed in r²SCAN+rVV10 by our DFT code.", "cubic_cell_side_angstrom": 11.223, "positions_angstrom": {"Al": [[6.33, 1.46, 0.22], [4.29, 0.85, 6.13], [9.91, 10.21, 10.25], [8.19, 8.95, 2.83], [4.91, 5.33, 7.6], [2.67, 3.8, 8.96]], "B": [[10.12, 3.19, 6.79], [10.54, 10.24, 1.95], [8.8, 5.71, 9.82], [7.47, 9.99, 0.18], [1.6, 8.48, 5.9], [2.91, 2.34, 4.41], [4.44, 3.63, 5.8], [11.02, 2.6, 4.56]], "Ca": [[1.01, 1.39, 2.28], [1.36, 5.25, 5.69], [9.17, 0.03, 4.89], [2.62, 7.29, 8.29], [9.28, 6.18, 6.56], [4.65, 3.13, 2.27], [0.11, 2.13, 10.12], [7.18, 2.64, 6.08], [6.42, 6.04, 3.91], [1.32, 5.26, 0.68]], "O": [[7.16, 6.86, 6.04], [0.65, 10.26, 2.39], [8.57, 6.92, 9.14], [7.51, 9.32, 1.31], [4.25, 6.69, 11.06], [6.75, 1.93, 1.86], [3.46, 11.08, 10.08], [1.36, 0.15, 8.55], [7.03, 8.66, 8.02], [0.12, 5.95, 7.5], [3.41, 4.99, 1.72], [5.56, 4.4, 0.26], [1.85, 1.44, 0.2], [8.14, 1.86, 4.19], [10.29, 10.58, 0.67], [1.12, 9.17, 4.8], [4.91, 2.5, 6.39], [8.26, 0.87, 6.94], [6.41, 7.77, 10.52], [8.74, 3.59, 2.26], [11.02, 9.36, 9.24], [4.58, 1.66, 0.41], [2.71, 8.68, 2.67], [3.1, 4.39, 10.52], [11.14, 3.25, 5.81], [6.94, 2.57, 10.25], [10.03, 5.17, 9.75], [3.82, 11.14, 7.49], [5.17, 4.79, 5.93], [2.23, 7.32, 5.92], [10.97, 1.31, 4.34], [6.87, 11.1, 11.04], [10.34, 2.25, 7.8], [7.4, 9.66, 4.22], [8.33, 9.36, 10.28], [5.69, 0.22, 5.29], [11.15, 3.5, 3.5], [3.0, 2.14, 8.71], [1.17, 6.44, 9.92], [5.98, 6.95, 1.94], [3.25, 11.01, 1.6], [2.92, 1.21, 5.13], [2.7, 2.42, 3.1], [10.51, 5.54, 2.07], [7.82, 5.08, 10.48], [8.8, 7.33, 3.14], [10.61, 6.18, 4.72], [0.92, 3.96, 9.09], [3.28, 3.61, 5.03], [9.62, 9.99, 2.9], [11.11, 3.29, 0.92], [4.98, 7.08, 7.64], [9.02, 3.93, 6.7], [1.36, 9.08, 7.16], [5.88, 4.55, 8.79], [9.64, 0.51, 9.44], [0.26, 7.72, 2.72], [6.47, 3.8, 3.64], [3.18, 5.01, 7.8], [4.67, 9.0, 0.86], [4.91, 9.84, 3.38], [10.48, 10.84, 7.1], [5.46, 8.86, 5.78]], "Si": [[9.55, 0.81, 7.84], [5.87, 9.98, 4.67], [6.55, 4.11, 10.19], [0.46, 10.15, 7.99], [3.92, 9.63, 2.13], [6.17, 7.86, 6.84], [7.52, 8.14, 9.46], [1.21, 8.94, 3.2], [3.27, 0.71, 0.24], [2.97, 0.54, 8.68], [10.3, 6.7, 3.25], [0.26, 5.47, 9.02], [4.11, 5.14, 0.29], [5.41, 7.58, 0.6], [7.55, 2.74, 3.0], [10.3, 3.91, 2.15]]}}, "density": {"method": "The volume that VASP's r²SCAN+rVV10 gave after the learned potential's quench.", "known_error": "It was 4% from the measured density (root mean square) in 45 oxide glasses and dense films.", "g_per_cm3": 2.47}, "thermal_conductivity": {"method": "Calculated by the harmonic theory of Allen and Feldman, in r²SCAN+rVV10 without spin, by our plane-wave PAW DFT code. That relaxed the cell's atoms again at its volume, to 0.003 eV/Å, and found its force constants by perturbation theory, at 500 eV and Γ. They were interpolated to 4×4×4 wavevectors, with the long-ranged forces of the Born charges. A mode's diffusivity sums its couplings to the others by the heat flux, and we gave that sum's delta function a Gaussian's standard deviation of 1.4 meV, which is four spacings of the lower half of the modes. The modes have Bose–Einstein statistics, and the structure is frozen at every temperature. Anharmonicity, the long free paths of sound waves, any electrons' heat and a film's interfaces are left out.", "known_error": "It usually reads low, and it failed its check on films. For about 55 bulk oxide glasses at room temperature, it gave a median 0.8 of the measured value, and 0.65 to 1.1 for eight in ten. About a quarter of those were measured as diffusivities, which we multiplied by our own heat capacities. For 19 oxide and nitride films the median was 0.8 too, but that range was 0.5 to 1.6, and it predicted the changes between one laboratory's films no better than assuming none. In–Zn and In–Ga–Zn oxides read 0.45 to 0.75, and no oxide of Hf or Zr could be checked. Other temperatures are nearly unchecked, and the cold values can be much lower still, as Si₃N₄'s was at 100 K.", "at_300_k_w_per_m_k": 0.795, "along_x_y_and_z_at_300_k_w_per_m_k": [0.811, 0.729, 0.844], "by_temperature_w_per_m_k": {"100 K": 0.437, "150 K": 0.582, "200 K": 0.678, "250 K": 0.745, "300 K": 0.795, "400 K": 0.86, "500 K": 0.901, "600 K": 0.927}}, "dielectric_response": {"method": "Perturbation theory in r²SCAN+rVV10 by our DFT code, on a shifted 2×2×2 mesh, with the ions' part from the harmonic modes at Γ. One soft mode can dominate that part in a cell.", "known_error": "These weren't themselves checked against measurements. In 356 oxide cells both constants were a median 2% above those of a method in VASP, whose static constant erred by about 25% against measured oxides. That one was 1.6 to 1.8 times too high for five of nine films with much La or Zr, and only 0.4 to 0.6 of the four highest measured constants, those of Nb₂O₅, SrTa₂O₆, LaLuO₃ and a bismuth borate.", "electronic_dielectric_constant": 2.42, "static_dielectric_constant": 6.95, "mean_born_charges_e": {"Al": 2.67, "B": 2.12, "Ca": 2.33, "O": -1.69, "Si": 3.13}}, "run_times": ["r²SCAN+rVV10 relaxation, perturbation theory with a field and Allen–Feldman sums in our DFT code (103 atoms): 455 s on 16 vCPUs (AMD EPYC)."]}